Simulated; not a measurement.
{"formula": "Tb2O2Te", "space_group": "I4/mmm", "property": "band gap", "method": {"name": "HSE06, without phonons or spin–orbit coupling, but for the values that name the coupling", "program": "our DFT code", "known_error": "In our tests on six semiconductors with 4f electrons in the core, HSE06's gap was narrower than the measured one, mostly an edge of absorption, by 0.35 eV on average and by up to 0.6."}, "notes": ["HSE06's band edges were sought on its k-mesh, at points where the ground state's bands lie at or near their edges, and where its own levels pointed to a narrower gap. So a place that symmetry doesn't fix is usually taken from those bands, and is only rough.", "Real 4f levels can lie within the gap, and absorb light below it.", "Coordinates of k are in the reciprocal axes of the conventional cell.", "The remaining notes are on the crystal's structure and ground state.", "Tb is calculated as trivalent, with its 4f electrons held in the core, so their moment and levels are left out. Its PAW file is pslibrary's, regenerated with an added f projector that was set by agreement with VASP.", "The ground state's values with spin–orbit coupling are our DFT code's without it, plus the changes that VASP finds in r²SCAN, since our DFT code can't add it with our PAW files that hold 4f electrons in the core."], "structure": {"cell": {"a": 3.932, "c": 12.508}, "sites": [["Tb", "4e", 0, 0, 0.3377], ["O", "4d", 0, 0.5, 0.25], ["Te", "2a", 0, 0, 0]], "relaxed_in": "r²SCAN", "starting_structure": "a measured one from the Crystallography Open Database"}, "values": {"band_gap_eV": 1.78, "gap_type": "indirect", "valence_top_at": "near k = (0.42, 0, 0)", "conduction_bottom_at": "zone-boundary point k = (0.5, 0.5, 0)", "least_direct_gap_eV": 2.97, "least_direct_gap_at": "zone-boundary point k = (0, 0, 1)", "band_gap_with_spin_orbit_eV": 1.75, "least_direct_gap_with_spin_orbit_eV": 2.69}, "ground_state": {"method": "r²SCAN", "program": "our DFT code", "energy_above_hull_meV_per_atom": 0, "band_gap_eV": 1.55, "band_gap_with_spin_orbit_eV": 1.51, "magnetic_order_without_4f_moments": "none"}, "notes_on_the_results": {"notes": ["The gap with spin–orbit coupling is HSE06's, less the 0.03 eV that the coupling takes from the gap in VASP's r²SCAN on this structure. That is only an estimate. The least direct gap with it is estimated in the same way. The coupling can't be added in our DFT code, since our PAW files with 4f electrons in the core are only scalar-relativistic."]}, "run_times": {"this_property": ["Our DFT code, HSE06 single point with band energies (5 atoms, 147 k-points, bands at 5 k-points): 56 s on 16 vCPUs (AMD EPYC)."]}}